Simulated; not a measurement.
{"formula": "TiV5Ru6", "space_group": "Immm", "property": "electric field gradients and quadrupole couplings", "method": {"name": "r²SCAN", "program": "dft", "known_error": "In our tests on 74 crystals, none a known magnet or with a U, 83 quadrupole couplings lay typically 10% from the measured ones, but small ones can be far off, and in four salts with nearly degenerate d orbitals Fe's Mössbauer splittings were mostly 1.6 to 3 times too large."}, "notes": ["The gradients are for atoms at rest. Vzz is the tensor's principal value of largest size. A coupling is the size of eQVzz/h, for the isotope's tabulated quadrupole moment Q (Stone, IAEA, INDC(NDS)-0833, 2021). A site's number counts its element's sites in the structure's order.", "The gradients are those of the magnetic state, whose order, uneven filling of the orbitals or slight distortion can give a site a gradient or an asymmetry that the structure's symmetry forbids. Where it makes a site's atoms differ, the largest is given. An NQR line leaves out the hyperfine field of that order, which would split it.", "The remaining notes are on the crystal's structure and ground state.", "r²SCAN can give a metal moments that are too large, or that the real one lacks, and can choose the wrong order."], "caution": "Some of these results are doubtful; see the notes after them.", "values": {"sites": {"Ti": {"Vzz_1e21_V_per_m2": -0.18, "asymmetry": 0.56, "isotope": "49Ti", "quadrupole_coupling_size_MHz": 1.1, "highest_NQR_line_MHz": 0.227}, "V1": {"Vzz_1e21_V_per_m2": 1.2, "asymmetry": 0.67, "Vzz_axis": "along a", "isotope": "51V", "quadrupole_coupling_size_MHz": 1.51, "highest_NQR_line_MHz": 0.308}, "V2": {"Vzz_1e21_V_per_m2": 0.24, "asymmetry": 0.99, "isotope": "51V", "quadrupole_coupling_size_MHz": 0.304, "highest_NQR_line_MHz": 0.058}, "V3": {"Vzz_1e21_V_per_m2": -0.71, "asymmetry": 0.42, "Vzz_axis": "along a", "isotope": "51V", "quadrupole_coupling_size_MHz": 0.896, "highest_NQR_line_MHz": 0.189}, "Ru1": {"Vzz_1e21_V_per_m2": -1.46, "asymmetry": 0.6, "isotope": "101Ru", "quadrupole_coupling_size_MHz": 16.2, "highest_NQR_line_MHz": 4.58}, "Ru2": {"Vzz_1e21_V_per_m2": 1.16, "asymmetry": 0.07, "isotope": "101Ru", "quadrupole_coupling_size_MHz": 12.9, "highest_NQR_line_MHz": 3.86}}}, "structure": {"cell": {"a": 4.242, "b": 6.013, "c": 12.783}, "sites": [["Ti", "2a", 0, 0, 0], ["V", "2d", 0.5, 0, 0.5], ["V", "4i", 0, 0, 0.332], ["V", "4j", 0.5, 0, 0.1711], ["Ru", "4h", 0, 0.2497, 0.5], ["Ru", "8l", 0, 0.2499, 0.1645]], "relaxed_in": "r²SCAN", "starting_structure": "a calculated one from the Alexandria database"}, "ground_state": {"method": "r²SCAN", "program": "dft", "energy_above_hull_meV_per_atom": 25, "magnetic_order": "ferromagnetic", "kind_of_order_is_decided_in_this_method": false}, "notes_on_the_results": {"notes": ["At V2, a coarser mesh of k-points changes the gradient by 17%.", "At V3, a coarser mesh of k-points changes the gradient by 5%.", "By Löwdin's projections, V1's d orbitals hold 3.80 electrons, and dxy + dx²−y² − (dxz + dyz)/2 − dz² is +0.07, with z along the axis of Vzz; V2's d orbitals hold 3.80 electrons, and dxy + dx²−y² − (dxz + dyz)/2 − dz² is +0.02, with z along the axis of Vzz; V3's d orbitals hold 3.80 electrons, and dxy + dx²−y² − (dxz + dyz)/2 − dz² is −0.04, with z along the axis of Vzz. These counts move charge from anions to cations, so they compare only between sites with like neighbours, and to about 0.03 electron. A positive imbalance makes Vzz more positive, but uneven p orbitals, which aren't counted, often outweigh it.", "At Ti, Ru1 and Ru2, a coarser mesh of k-points may change the gradient by up to a quarter, or by 0.04 × 10²¹ V/m² where it is small.", "Where the asymmetry is near 1, Vzz's sign and axis say little.", "The remaining notes are on the crystal's structure and ground state.", "The magnetic order is undecided, since the lowest states are too close to rank with confidence."]}, "run_times": {"this_property": ["r²SCAN single point with electric field gradients, 2 runs (12 atoms, spin-polarised): 58 s (540 k-points) and 83 s (1,125 k-points) on 16 vCPUs (Intel Xeon).", "r²SCAN single point (12 atoms, 512 k-points, spin-polarised): 70 s on 16 vCPUs (Intel Xeon).", "Together these used 56 vCPU-minutes."]}}